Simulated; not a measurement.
{"formula": "C10H14N4O2", "space_group": "Cc", "property": "electric field gradients and quadrupole couplings", "method": {"name": "r²SCAN+rVV10", "program": "dft", "known_error": "In our tests on 74 crystals, 83 quadrupole couplings of various elements lay typically 10% from the measured ones, and within 25% four times in five, though small ones can be far off."}, "notes": ["The gradients are for atoms at rest. Vzz is the tensor's principal value of largest size. A coupling is the size of eQVzz/h, for the isotope's tabulated quadrupole moment Q (Stone, IAEA, INDC(NDS)-0833, 2021). A site's number counts its element's sites in the structure's order.", "Our tests had no ²H, and no ¹⁴N in a molecule. Where water or a CH₃, NH₃ or NH₄ group turns, a measured coupling is an average, and can be far smaller.", "The remaining notes are on the crystal's structure and ground state.", "In a crystal of molecules, the gap in r²SCAN+rVV10 was typically 35 to 45% narrower than by G₀W₀ in our tests."], "caution": "Some of these results are doubtful; see the notes after them.", "values": {"sites": {"C1": {"Vzz_1e21_V_per_m2": 2.3, "asymmetry": 0.16}, "C2": {"Vzz_1e21_V_per_m2": 2.02, "asymmetry": 0.38}, "C3": {"Vzz_1e21_V_per_m2": -2.35, "asymmetry": 0.7}, "C4": {"Vzz_1e21_V_per_m2": 3.4, "asymmetry": 0.19}, "C5": {"Vzz_1e21_V_per_m2": 2.97, "asymmetry": 0.17}, "C6": {"Vzz_1e21_V_per_m2": -3.32, "asymmetry": 0.13}, "C7": {"Vzz_1e21_V_per_m2": 1.85, "asymmetry": 0.42}, "C8": {"Vzz_1e21_V_per_m2": 1.45, "asymmetry": 0.85}, "C9": {"Vzz_1e21_V_per_m2": 3.26, "asymmetry": 0.13}, "C10": {"Vzz_1e21_V_per_m2": 3.05, "asymmetry": 0.15}, "H1": {"Vzz_1e21_V_per_m2": 2.67, "asymmetry": 0.08, "isotope": "2H", "quadrupole_coupling_size_MHz": 0.185, "highest_NQR_line_MHz": 0.142}, "H2": {"Vzz_1e21_V_per_m2": 2.75, "asymmetry": 0.07, "isotope": "2H", "quadrupole_coupling_size_MHz": 0.19, "highest_NQR_line_MHz": 0.146}, "H3": {"Vzz_1e21_V_per_m2": 2.7, "asymmetry": 0.06, "isotope": "2H", "quadrupole_coupling_size_MHz": 0.186, "highest_NQR_line_MHz": 0.143}, "H4": {"Vzz_1e21_V_per_m2": 3.1, "asymmetry": 0.16, "isotope": "2H", "quadrupole_coupling_size_MHz": 0.214, "highest_NQR_line_MHz": 0.169}, "H5": {"Vzz_1e21_V_per_m2": 2.57, "asymmetry": 0.03, "isotope": "2H", "quadrupole_coupling_size_MHz": 0.178, "highest_NQR_line_MHz": 0.134}, "H6": {"Vzz_1e21_V_per_m2": 2.9, "asymmetry": 0.06, "isotope": "2H", "quadrupole_coupling_size_MHz": 0.2, "highest_NQR_line_MHz": 0.153}, "H7": {"Vzz_1e21_V_per_m2": 2.74, "asymmetry": 0.07, "isotope": "2H", "quadrupole_coupling_size_MHz": 0.19, "highest_NQR_line_MHz": 0.146}, "H8": {"Vzz_1e21_V_per_m2": 3.13, "asymmetry": 0.18, "isotope": "2H", "quadrupole_coupling_size_MHz": 0.216, "highest_NQR_line_MHz": 0.172}, "H9": {"Vzz_1e21_V_per_m2": 2.87, "asymmetry": 0.04, "isotope": "2H", "quadrupole_coupling_size_MHz": 0.199, "highest_NQR_line_MHz": 0.151}, "H10": {"Vzz_1e21_V_per_m2": 2.72, "asymmetry": 0.07, "isotope": "2H", "quadrupole_coupling_size_MHz": 0.188, "highest_NQR_line_MHz": 0.144}, "H11": {"Vzz_1e21_V_per_m2": 2.78, "asymmetry": 0.15, "isotope": "2H", "quadrupole_coupling_size_MHz": 0.192, "highest_NQR_line_MHz": 0.151}, "H12": {"Vzz_1e21_V_per_m2": 2.95, "asymmetry": 0.06, "isotope": "2H", "quadrupole_coupling_size_MHz": 0.204, "highest_NQR_line_MHz": 0.156}, "H13": {"Vzz_1e21_V_per_m2": 2.91, "asymmetry": 0.07, "isotope": "2H", "quadrupole_coupling_size_MHz": 0.201, "highest_NQR_line_MHz": 0.154}, "H14": {"Vzz_1e21_V_per_m2": 2.83, "asymmetry": 0.07, "isotope": "2H", "quadrupole_coupling_size_MHz": 0.196, "highest_NQR_line_MHz": 0.15}, "O1": {"Vzz_1e21_V_per_m2": -12.2, "asymmetry": 0.93, "isotope": "17O", "quadrupole_coupling_size_MHz": 7.54, "highest_NQR_line_MHz": 2.02}, "O2": {"Vzz_1e21_V_per_m2": 14.4, "asymmetry": 0.69, "isotope": "17O", "quadrupole_coupling_size_MHz": 8.92, "highest_NQR_line_MHz": 2.48}, "N1": {"Vzz_1e21_V_per_m2": -11.8, "asymmetry": 0.7, "Vzz_axis": "at 61° to the line to its nearest atom, an H", "isotope": "14N", "quadrupole_coupling_size_MHz": 5.81, "highest_NQR_line_MHz": 5.38}, "N2": {"Vzz_1e21_V_per_m2": -12.5, "asymmetry": 0.68, "Vzz_axis": "at 60° to the line to its nearest atom, an H", "isotope": "14N", "quadrupole_coupling_size_MHz": 6.19, "highest_NQR_line_MHz": 5.7}, "N3": {"Vzz_1e21_V_per_m2": -12.5, "asymmetry": 0.39, "Vzz_axis": "at 81° to its shortest bond (to C)", "isotope": "14N", "quadrupole_coupling_size_MHz": 6.19, "highest_NQR_line_MHz": 5.25}, "N4": {"Vzz_1e21_V_per_m2": -12.5, "asymmetry": 0.36, "Vzz_axis": "at 80° to its shortest bond (to C)", "isotope": "14N", "quadrupole_coupling_size_MHz": 6.18, "highest_NQR_line_MHz": 5.19}}}, "structure": {"cell": {"a": 5.197, "b": 22.596, "c": 8.751, "beta": 103.91}, "sites": [["C", "4a", 0, 0.0269, 0], ["C", "4a", -0.0099, 0.1005, 0.8], ["C", "4a", 0.093, 0.3701, 0.6387], ["C", "4a", 0.2011, 0.2593, 0.1067], ["C", "4a", 0.2281, 0.0528, 0.0913], ["C", "4a", 0.2194, 0.1267, 0.8918], ["C", "4a", 0.301, 0.1831, 0.3094], ["C", "4a", 0.3415, 0.1026, 0.0401], ["C", "4a", 0.3602, 0.098, 0.4817], ["C", "4a", 0.3816, 0.4491, 0.3537], ["H", "4a", 0.0416, 0.2383, 0.0185], ["H", "4a", 0.1154, 0.2866, 0.184], ["H", "4a", 0.1818, 0.074, 0.4216], ["H", "4a", 0.2564, 0.2883, 0.6864], ["H", "4a", 0.2652, 0.3833, 0.595], ["H", "4a", 0.2034, 0.4692, 0.2822], ["H", "4a", 0.319, 0.2865, 0.0466], ["H", "4a", 0.3271, 0.3701, 0.8549], ["H", "4a", 0.3221, 0.034, 0.205], ["H", "4a", 0.3201, 0.1234, 0.5793], ["H", "4a", 0.4452, 0.1941, 0.9211], ["H", "4a", 0.4158, 0.4883, 0.043], ["H", "4a", 0.3995, 0.3796, 0.1872], ["H", "4a", 0.5149, 0.0656, 0.5265], ["O", "4a", 0.0947, 0.1956, 0.3518], ["O", "4a", 0.3166, 0.1747, 0.8322], ["N", "4a", 0.0784, 0.3052, 0.626], ["N", "4a", 0.1481, 0.3886, 0.8024], ["N", "4a", 0.3795, 0.2159, 0.1982], ["N", "4a", 0.4571, 0.1368, 0.3758]], "relaxed_in": "r²SCAN+rVV10", "starting_structure": "a measured one from the Crystallography Open Database"}, "ground_state": {"method": "r²SCAN+rVV10", "program": "dft", "energy_above_hull_meV_per_atom": 237, "magnetic_order": "none"}, "notes_on_the_results": {"notes": ["By Löwdin's projections, N2's p orbital along the axis of Vzz holds 1.73 electrons, and the two across it 1.12 each on average; N3's p orbital along the axis of Vzz holds 1.65 electrons, and the two across it 1.11 each on average; N4's p orbital along the axis of Vzz holds 1.66 electrons, and the two across it 1.11 each on average. These counts move charge from anions to cations, so they compare only between sites with like neighbours, and to about 0.03 electron. In our tests such counts followed large changes of a gradient, but not always those of about 10%.", "Where the asymmetry is near 1, Vzz's sign and axis say little.", "The remaining notes are on the crystal's structure and ground state.", "Its volume ends 8% smaller than in the measured structure from which it began. The calculation leaves out thermal and zero-point expansion."]}, "run_times": {"this_property": ["r²SCAN+rVV10 single point with electric field gradients (60 atoms, 108 k-points): 30 s on 16 vCPUs (AMD EPYC).", "r²SCAN+rVV10 single point (60 atoms, 108 k-points): 30 s on 16 vCPUs (AMD EPYC).", "Together these used 16 vCPU-minutes."]}}